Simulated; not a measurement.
{"formula": "TlCu2SnF8", "space_group": "P-1", "property": "effective masses", "method": {"name": "r²SCAN without spin–orbit coupling or phonons, as the bare bands' conductivity masses, averaged over each edge's carriers at 300 K", "program": "The DFT code and BoltzTraP2 26.3.1", "known_error": "Our tests don't cover masses that fail their checks, or that are from a gap under 0.1 eV."}, "notes": ["Carrier masses, by BoltzTraP2 on the DFT code's bands in r²SCAN without spin–orbit coupling, whose gap is 0.05 eV. They are averaged over the carriers in all of a band edge's valleys at 300 K, with one relaxation time. Below, k is in the reciprocal axes of the conventional cell. The figures in these notes are only a guide, and aren't given as values.", "Values are capped at 50 mₑ. A heavier mass is only rough, and the interpolation's noise can make it far too light.", "The remaining notes are on the crystal's structure and ground state.", "r²SCAN can choose the wrong magnetic order, or give one to a crystal that really has none."], "caution": "Some of these results are doubtful; see the notes after them.", "values": {"electron_mass_mₑ": null, "hole_mass_mₑ": null}, "structure": {"cell": {"a": 4.933, "b": 5.298, "c": 7.886, "alpha": 71.54, "beta": 73.7, "gamma": 72.8}, "sites": [["Tl", "1a", 0, 0, 0], ["Cu", "2i", 0.41, 0.4924, 0.206], ["Sn", "1b", 0, 0, 0.5], ["F", "2i", 0.1784, 0.7676, 0.7085], ["F", "2i", 0.3009, 0.8006, 0.3304], ["F", "2i", 0.239, 0.2677, 0.4458], ["F", "2i", 0.4008, 0.2974, 0.0288]], "relaxed_in": "r²SCAN", "starting_structure": "a calculated one from the Alexandria database"}, "ground_state": {"method": "r²SCAN", "program": "dft", "energy_above_hull_meV_per_atom": 79, "magnetic_order": "ferromagnetic", "kind_of_order_is_decided_in_this_method": false}, "notes_on_the_results": {"notes": ["Electrons, whose edge lies at the zone-boundary point k = (0.5, 0.5, 0): 1.98 mₑ at 8° from [10−1], 6.42 at 15° from the normal to the ac plane and 37.2 at 22° from a, with a harmonic mean of 4.36. Their density-of-states mass, that of one band with both spins which would hold as many carriers as all their valleys do, is 4.22 mₑ. At the edge's own wavevector, the next band of its spin lies 2.62 eV higher. Among the states within 0.1 eV of the edge, that vertical distance falls to about 1.46 eV. The other spin's edge lies about 1.24 eV higher.", "Holes, whose edge lies at the zone-boundary point k = (0.5, 0, 0): 6.24 mₑ at 2° from [10−1], 11.9 at 13° from b and 64 at 24° from [1−11], with a harmonic mean of 11.5. Their density-of-states mass, that of one band with both spins which would hold as many carriers as all their valleys do, is 8.15 mₑ. At the edge's own wavevector, the next band of its spin lies 1.25 eV lower. Among the states within 0.1 eV of the edge, that vertical distance falls to about 0.97 eV. The other spin's edge lies about 1.27 eV lower.", "With a gap under 0.1 eV the masses are unsure, since a slight error in the levels could close it, or change a light mass greatly.", "The remaining notes are on the crystal's structure and ground state.", "The magnetic order is undecided, since the lowest states are too close to rank with confidence.", "Without a U, the gap in r²SCAN of a compound with moments on an open d shell can be several times too narrow."]}, "run_times": {"this_property": ["r²SCAN single point with band energies, 5 runs (12 atoms, 540 k-points, spin-polarised): from 51 s (bands at 134 k-points) to 58 s (bands at 320 k-points) on 16 vCPUs, summing to 4.5 min.", "BoltzTraP2, band interpolation and Boltzmann transport (12 atoms, 2 bands, 554 irreducible k-points): 10 s on 4 vCPUs (AMD EPYC).", "Together these used 72 vCPU-minutes."]}}